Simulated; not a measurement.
{"formula": "ZnSb", "space_group": "Pbca", "property": "refractive index and optical absorption", "method": {"name": "r²SCAN by independent particles, moved to HSE06's gap, without excitons, local fields, phonons or spin–orbit coupling", "program": "dft", "known_error": "In our tests on 54 crystals with direct gaps over 1.2 eV, it missed the refractive index measured below the gap by 3% on average, while Abbe numbers were about a quarter too high, and absorption near the edge was often only half the measured."}, "notes": ["Local fields, which are strong in a molecule or a molecular ion, would lower the index most along its bonds, and can halve the birefringence. If p, d or f levels of Sb form a band edge, spin–orbit coupling mixes them, which can brighten a weak or forbidden transition, though not one that parity forbids, and can shrink the spread between polarisations.", "Coordinates of k are in the reciprocal axes of the conventional cell."], "caution": "The crystal's structure or ground state is in some doubt; see the notes after the results.", "values": {"refractive_index_at_long_wavelengths": 4.42, "electronic_permittivity": 19.6, "refractive_index_at_589_nm": 6.19, "refractive_index_at_589_nm_by_polarisation": {"along a": 7.6, "along b": 5.38, "along c": 5.32}, "birefringence_at_long_wavelengths": 0.414, "birefringence_at_589_nm": 2.283, "abbe_number": null, "onset_of_direct_absorption_at_1_per_μm_eV": 1.06, "onset_above_band_gap_eV": 0.43, "onset_of_direct_absorption_at_10_per_μm_eV": 1.63, "direct_absorption_at_589_nm_per_μm": 37, "efficiency_of_an_ideal_solar_cell_0.5_μm_thick_by_direct_absorption_percent": 14.9}, "structure": {"cell": {"a": 6.218, "b": 7.732, "c": 8.136}, "sites": [["Zn", "8c", 0.0366, 0.1041, 0.1267], ["Sb", "8c", 0.1416, 0.5832, 0.8913]], "relaxed_in": "r²SCAN", "starting_structure": "a measured one from the Crystallography Open Database"}, "measured": ["The measured refractive index is 4.51, for light polarised along a, in the mid-infrared, by interference fringes in transmission, on a single crystal (Carlson, thesis, 1967). In this crystal's measurements the axes have been renamed where needed, so that they should be the calculated cell's. The papers may name them otherwise.", "The measured refractive index is 4.25, for light polarised along b, in the mid-infrared, by interference fringes in transmission, on a single crystal (Carlson, thesis, 1967). In this crystal's measurements the axes have been renamed where needed, so that they should be the calculated cell's. The papers may name them otherwise.", "The measured refractive index is 4.3, for light polarised along c, in the mid-infrared, by interference fringes in transmission, on a single crystal (Carlson, thesis, 1967). In this crystal's measurements the axes have been renamed where needed, so that they should be the calculated cell's. The papers may name them otherwise.", "An index that is measured with visible or near-infrared light lies above its long-wavelength limit, and the more so the nearer the light is to the gap."], "ground_state": {"method": "r²SCAN", "program": "dft", "energy_above_hull_meV_per_atom": 1, "magnetic_order": "none"}, "notes_on_the_results": {"notes": ["Every transition is moved up by 0.28 eV, which makes the least direct gap 0.94 eV, as in HSE06. The band gap in HSE06 is 0.62 eV, and without phonons nothing is absorbed between the two.", "The transition across r²SCAN's least direct gap, at a point near k = (0.47, 0, 0), is weak: its Kane energy 2|p|²/m is 0.39 eV, as a mean over polarisations (1.2 along a, 0.00 along b and 0.00 along c). The first transition at that point whose mean Kane energy is 1 eV or more lies 0.03 eV higher.", "Some polarisation reaches 1 per μm at 0.99 eV, and at 1.32 eV all of them do, a spread of 0.33 eV. By axis, it is first reached at 1.32 eV along a, 1.13 eV along b and 0.99 eV along c.", "Up to 8 eV, the mean ε₂, smoothed, has a peak of 35 at 2.5 eV.", "Light of 589 nm lies above the direct gap, so the index there is the real part of a complex one, which we haven't tested and which can change fast with the wavelength. The mean index doesn't rise from 656 nm to 486, where it is 5.81 and 5.02, so it has no Abbe number.", "Sunlight (AM1.5G) offers 61.5 mA/cm² above the band gap of 0.62 eV, of which a film 500 nm thick on a mirror, with no reflection at its front, absorbs 46.9 by direct transitions. With only the radiative loss of a perfect absorber with that gap, a film's efficiency would be 14.9%.", "The onsets share the error of HSE06's gap. In our tests on 27 semiconductors to which it gave under 1 eV, HSE06 missed the measured gap by 0.2 eV on average.", "The remaining notes are on the crystal's structure and ground state.", "In r²SCAN, a gap as narrow as this crystal's is often half the real one, or less."]}, "run_times": {"this_property": ["HSE06 single point with band energies (16 atoms, 54 k-points, bands at 8 k-points): 79 s on 16 vCPUs (Intel Xeon).", "r²SCAN single point with independent-particle optics, 2 runs (16 atoms, 96 k-points): 34 s (1 k-point for the optics, 24 empty bands) and 20 min (72 empty bands) on 4 vCPUs (AMD EPYC).", "Together these used 1.7 vCPU-hours."]}}